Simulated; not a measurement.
{"formula": "CaZrPd6", "space_group": "P4/mmm", "property": "electric field gradients and quadrupole couplings", "method": {"name": "r²SCAN", "program": "our DFT code", "known_error": "In our tests on 74 crystals, 83 quadrupole couplings of various elements lay typically 10% from the measured ones, and within 25% four times in five, though small ones can be far off."}, "notes": ["The gradients are for atoms at rest. Vzz is the tensor's principal value of largest size. A coupling is the size of eQVzz/h, for the isotope's tabulated quadrupole moment Q (Stone, IAEA, INDC(NDS)-0833, 2021). A site's number counts its element's sites in the structure's order."], "caution": "Some of these results are doubtful; see the notes after them.", "structure": {"cell": {"a": 4.046, "c": 8.087}, "sites": [["Ca", "1a", 0, 0, 0], ["Zr", "1b", 0, 0, 0.5], ["Pd", "1c", 0.5, 0.5, 0], ["Pd", "1d", 0.5, 0.5, 0.5], ["Pd", "4i", 0, 0.5, 0.2623]], "relaxed_in": "r²SCAN", "starting_structure": "a calculated one from the Alexandria database"}, "values": {"sites": {"Ca": {"Vzz_1e21_V_per_m2": 0.18, "asymmetry": 0.0, "Vzz_axis": "along c", "isotope": "43Ca", "quadrupole_coupling_size_MHz": 0.175, "highest_NQR_line_MHz": 0.037}, "Zr": {"Vzz_1e21_V_per_m2": -0.47, "asymmetry": 0.0, "isotope": "91Zr", "quadrupole_coupling_size_MHz": 2.0, "highest_NQR_line_MHz": 0.6}, "Pd1": {"Vzz_1e21_V_per_m2": -9.2, "asymmetry": 0.0, "isotope": "105Pd", "quadrupole_coupling_size_MHz": 147, "highest_NQR_line_MHz": 44.0}, "Pd2": {"Vzz_1e21_V_per_m2": -9.15, "asymmetry": 0.0, "isotope": "105Pd", "quadrupole_coupling_size_MHz": 146, "highest_NQR_line_MHz": 43.8}, "Pd3": {"Vzz_1e21_V_per_m2": -10.0, "asymmetry": 0.05, "isotope": "105Pd", "quadrupole_coupling_size_MHz": 160, "highest_NQR_line_MHz": 47.9}}}, "ground_state": {"method": "r²SCAN", "program": "our DFT code", "energy_above_hull_meV_per_atom": 5, "magnetic_order": "none"}, "notes_on_the_results": {"notes": ["The gradient at Pd1, Pd2 and Pd3 is what is left of large parts that cancel. In our repeats of gradients over 0.3 × 10²¹ V/m² that passed our other checks, our DFT code's and VASP's sizes differed by over a quarter at 3 of 36 sites of Pd and 12 of 55 of Pt.", "At Zr, Pd1, Pd2 and Pd3, a coarser mesh of k-points may change the gradient by up to a quarter, or by 0.04 × 10²¹ V/m² where it is small."]}, "run_times": {"this_property": ["Our DFT code, r²SCAN single point with electric field gradients (8 atoms, 2,744 k-points): 16 s on 16 vCPUs (AMD EPYC).", "Our DFT code, r²SCAN single point with electric field gradients (8 atoms, 1,440 k-points): 24 s on 4 vCPUs (AMD EPYC).", "Together these used 5.9 vCPU-minutes."]}}